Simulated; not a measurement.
{"material": "amorphous C₆₁Si₃₉ at 2.772 g/cm³", "family": "covalent amorphous films", "design": {"base": "Si", "second": "C", "second_percent": 61, "third": null, "third_percent": 0, "fourth": null, "fourth_percent": 0, "packing": 103}, "nominal_atomic_percent": {"C": 61.0, "Si": 39.0}, "method": "One cell of this glass, which learned potentials quenched from the melt and DFT then relaxed. One cell's values scatter about the glass's. Springs hindered gas molecules from forming while it was hot, and where there is Si they also hinder any O from bonding to C or H. The density is an input. So fast a quench leaves far more dangling bonds than a real film has, and the composition may really crystallise or unmix. VASP then calculated the cells in r²SCAN+rVV10 at one k-point, without spin. A cell counts as relaxed if no force is over 0.15 eV/Å. A learned potential proposes how the ions follow a strain or a field, and directions in which it slides are pinned. That can leave one cell's modulus a fifth too high. The moduli are Voigt's averages, an upper bound. Neighbours are counted within 0.4 Å of the sum of their covalent radii but not across four-membered rings, and their means are over the atoms other than hydrogen. The mean bond length averages each kind of bond's median, and leaves out bonds to hydrogen. The formation energy is from the elements' crystals and molecules, whose runs had their own cutoff and k-meshes, with no correction. The electrons' responses are plain r²SCAN's. The spectrum is of independent electrons on a finer mesh, with the empty bands raised by HSE06's shift. The index is at 633 nm, from ε∞ in a finite field, with that spectrum's dispersion. A defect's absorption can pull a cell's index below √ε∞.", "check_against_measurements": {"summary": "Against measurements on deposited films, at their measured densities, this method's mean error, and its root-mean-square error in a change, were: Young's modulus 15% high and 31% (9 cases, and 4 with no value); index 31% high and 76% (10 cases, and 7 with no value); dielectric constant κ 4% low and 23% (13 cases, and 1 with no value). Over amorphous materials of all sorts, they were 1% high and 2% for 50 bond lengths, and 1% high and 13% for 53 coordination numbers. The index did no better than predicting no change. No formation energy or thermal conductivity was compared.", "properties": {"Young's modulus": {"bar": "missed, with an error in a change of 31%, against a bar of 22% and 143% for predicting no change", "least_change_taken_as_resolved": "37%"}, "dielectric constant κ": {"bar": "missed, with an error in a change of 23%, against a bar of 15% and 40% for predicting no change", "least_change_taken_as_resolved": "27%"}, "mean bond length": {"bar": "missed, with an error in a change of 2.7% among films, against a bar of 2% and 22% for predicting no change", "least_change_taken_as_resolved": "4%"}, "mean coordination number": {"bar": "missed, with an error in a change of 13% (15% among films), against a bar of 10% and 69% for predicting no change", "least_change_taken_as_resolved": "17%"}}, "failed": {"refractive index": "an error in a change of 76%, against a bar of 3.5% and 18% for predicting no change"}}, "atoms_in_the_cell": {"C": 61, "Si": 39}, "density_g_per_cm3": 2.772, "youngs_modulus_gpa": 294.996, "mean_coordination": 3.76, "mean_bond_length_angstrom": 1.826, "formation_energy_ev_per_atom": 0.307, "pressure_gpa": -3.864, "bulk_modulus_gpa": 163.161, "shear_modulus_gpa": 123.052, "failures": [], "structure_from_the_learned_potential": {"cubic_cell_side_angstrom": 10.307, "positions_angstrom": {"C": [[2.06, 1.5, 3.546], [6.184, 9.627, 6.533], [4.357, 9.536, 8.526], [5.715, 7.984, 0.977], [9.351, 9.825, 7.634], [4.483, 3.703, 0.274], [3.682, 6.607, 5.894], [0.308, 9.507, 6.948], [5.186, 4.132, 3.714], [5.206, 0.784, 10.242], [7.586, 9.768, 1.786], [1.077, 1.408, 0.537], [8.597, 9.709, 4.574], [9.762, 1.318, 0.364], [7.88, 7.018, 6.073], [0.507, 8.339, 9.757], [7.361, 4.647, 4.206], [6.266, 2.409, 7.117], [0.48, 6.906, 9.218], [8.031, 4.234, 7.725], [7.284, 9.722, 9.008], [8.797, 0.842, 7.22], [3.52, 1.389, 6.834], [9.33, 8.651, 9.889], [6.061, 5.136, 4.279], [5.903, 6.781, 8.303], [1.737, 4.165, 9.533], [9.542, 2.243, 4.276], [7.103, 3.363, 7.388], [4.336, 0.598, 9.159], [7.057, 4.634, 0.65], [5.76, 0.604, 3.583], [3.428, 6.766, 9.429], [6.028, 3.005, 3.354], [0.681, 5.871, 7.059], [5.491, 4.977, 0.609], [0.02, 3.799, 1.962], [1.495, 9.125, 8.84], [8.156, 5.611, 0.618], [3.83, 4.291, 7.364], [1.532, 4.705, 4.399], [8.681, 9.307, 8.768], [2.796, 9.1, 1.09], [5.266, 1.8, 3.207], [9.237, 3.669, 8.344], [4.103, 3.585, 4.657], [7.324, 3.248, 0.727], [3.432, 9.47, 5.188], [8.357, 2.233, 3.343], [1.121, 6.392, 1.538], [7.337, 3.281, 3.636], [0.72, 0.123, 5.998], [0.734, 7.032, 7.788], [3.326, 3.585, 1.552], [1.055, 7.482, 4.491], [6.1, 8.113, 4.055], [3.783, 6.574, 2.939], [1.249, 8.419, 7.384], [0.246, 9.428, 2.232], [3.301, 1.536, 8.47], [8.763, 7.031, 3.042]], "Si": [[9.666, 1.853, 8.633], [7.122, 7.96, 2.414], [9.484, 0.879, 5.449], [8.922, 2.626, 1.483], [3.538, 2.484, 3.176], [5.749, 2.404, 0.465], [1.505, 0.857, 9.024], [3.115, 8.637, 9.561], [4.214, 6.129, 7.665], [5.988, 8.659, 8.126], [8.819, 6.713, 9.626], [4.409, 5.002, 2.194], [4.776, 9.401, 3.852], [0.362, 5.869, 5.262], [9.882, 8.497, 3.702], [2.295, 0.647, 5.307], [4.133, 8.258, 2.021], [7.017, 0.686, 7.476], [1.856, 5.958, 10.107], [6.395, 9.689, 0.367], [9.631, 5.672, 1.82], [1.939, 6.269, 3.243], [7.6, 0.445, 3.356], [5.23, 6.625, 10.082], [3.376, 3.453, 8.948], [7.615, 6.186, 7.648], [4.568, 2.861, 6.372], [8.492, 6.034, 4.663], [1.495, 3.281, 0.859], [1.167, 8.222, 1.201], [3.023, 4.807, 5.588], [4.379, 10.039, 6.659], [0.454, 4.486, 8.25], [0.678, 3.132, 3.659], [2.384, 8.023, 5.716], [7.284, 8.62, 5.41], [5.02, 6.68, 4.471], [1.666, 0.319, 1.987], [9.229, 9.896, 1.003]]}}, "structure_relaxed_by_dft": {"cubic_cell_side_angstrom": 10.307, "positions_angstrom": {"C": [[2.064, 1.496, 3.534], [6.179, 9.654, 6.528], [4.356, 9.534, 8.521], [5.732, 7.955, 0.98], [9.339, 9.795, 7.627], [4.493, 3.675, 0.318], [3.677, 6.609, 5.889], [0.306, 9.514, 6.95], [5.186, 4.158, 3.706], [5.181, 0.754, 10.269], [7.57, 9.768, 1.803], [1.071, 1.422, 0.535], [8.595, 9.716, 4.581], [9.749, 1.323, 0.357], [7.862, 7.02, 6.07], [0.511, 8.345, 9.756], [7.343, 4.636, 4.288], [6.248, 2.379, 7.148], [0.487, 6.91, 9.205], [8.013, 4.231, 7.747], [7.28, 9.715, 9.027], [8.784, 0.85, 7.242], [3.512, 1.396, 6.843], [9.323, 8.627, 9.873], [6.047, 5.148, 4.324], [5.899, 6.794, 8.295], [1.738, 4.165, 9.517], [9.547, 2.245, 4.3], [7.081, 3.341, 7.436], [4.347, 0.6, 9.169], [7.043, 4.596, 0.658], [5.753, 0.644, 3.46], [3.433, 6.763, 9.43], [6.041, 3.047, 3.317], [0.717, 5.879, 7.048], [5.498, 4.959, 0.606], [0.02, 3.791, 1.969], [1.491, 9.133, 8.842], [8.185, 5.563, 0.577], [3.85, 4.289, 7.363], [1.548, 4.706, 4.384], [8.681, 9.287, 8.757], [2.799, 9.098, 1.099], [5.297, 1.852, 2.915], [9.259, 3.648, 8.266], [4.111, 3.559, 4.629], [7.299, 3.219, 0.777], [3.437, 9.479, 5.157], [8.368, 2.251, 3.358], [1.118, 6.387, 1.534], [7.328, 3.282, 3.689], [0.723, 0.149, 6.02], [0.764, 7.044, 7.779], [3.285, 3.632, 1.551], [1.048, 7.493, 4.477], [6.098, 8.132, 4.065], [3.789, 6.609, 2.945], [1.255, 8.436, 7.384], [0.23, 9.424, 2.222], [3.303, 1.537, 8.477], [8.756, 7.004, 3.029]], "Si": [[9.658, 1.84, 8.633], [7.114, 7.956, 2.427], [9.456, 0.886, 5.485], [8.918, 2.624, 1.501], [3.534, 2.505, 3.13], [5.658, 2.308, 0.767], [1.518, 0.856, 9.037], [3.115, 8.639, 9.555], [4.207, 6.141, 7.661], [5.992, 8.681, 8.129], [8.857, 6.69, 9.601], [4.392, 5.034, 2.183], [4.786, 9.437, 3.838], [0.382, 5.879, 5.261], [9.873, 8.496, 3.69], [2.308, 0.665, 5.31], [4.146, 8.252, 2.013], [7.009, 0.679, 7.53], [1.856, 5.947, 10.096], [6.378, 9.666, 0.383], [9.643, 5.631, 1.815], [1.948, 6.275, 3.242], [7.611, 0.46, 3.369], [5.236, 6.609, 10.073], [3.399, 3.438, 8.967], [7.592, 6.18, 7.657], [4.595, 2.85, 6.361], [8.493, 6.033, 4.664], [1.485, 3.3, 0.85], [1.166, 8.222, 1.207], [3.037, 4.796, 5.587], [4.368, 10.033, 6.655], [0.503, 4.447, 8.164], [0.699, 3.118, 3.656], [2.38, 8.032, 5.702], [7.281, 8.653, 5.412], [5.01, 6.691, 4.484], [1.655, 0.321, 1.983], [9.212, 9.901, 0.999]]}}, "run_times": ["melt and quenches on learned NEPs in LAMMPS, and an anneal on PET-MAD-S 1.6, 6 runs (100 atoms): 4,578 to 7,301 s each on 4 vCPUs (AMD EPYC).", "r²SCAN+rVV10 relaxation in VASP, 6 runs (100 atoms): 265 to 920 s each on 16 vCPUs (AMD EPYC, Intel Xeon).", "r²SCAN response to a field in VASP, with no result, 3 runs: 33 to 75 s each on 16 vCPUs (AMD EPYC, Intel Xeon).", "r²SCAN+rVV10 elastic constants in VASP, 6 runs (100 atoms): 592 to 1,261 s each on 16 vCPUs (AMD EPYC).", "HSE06 levels in VASP, 4 runs (100 atoms): 84 to 386 s each on 16 vCPUs (AMD EPYC, Intel Xeon).", "r²SCAN optical spectrum in VASP, 4 runs (100 atoms): 282 to 481 s each on 16 vCPUs (AMD EPYC, Intel Xeon).", "r²SCAN response to a field in VASP (100 atoms): 1,684 s on 16 vCPUs (AMD EPYC).", "r²SCAN+rVV10 force constants in VASP (100 atoms): 857 s on 16 vCPUs (AMD EPYC)."]}